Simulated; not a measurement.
{"formula": "FeRh3Ga2", "space_group": "P4/mmm", "property": "electric field gradients and quadrupole couplings", "method": {"name": "r²SCAN", "program": "dft", "known_error": "In our tests on 74 crystals, none a known magnet or with a U, 83 quadrupole couplings lay typically 10% from the measured ones, but small ones can be far off, and in four salts with nearly degenerate d orbitals Fe's Mössbauer splittings were mostly 1.6 to 3 times too large."}, "notes": ["The gradients are for atoms at rest. Vzz is the tensor's principal value of largest size. A coupling is the size of eQVzz/h, for the isotope's tabulated quadrupole moment Q (Stone, IAEA, INDC(NDS)-0833, 2021). A site's number counts its element's sites in the structure's order.", "The gradients are those of the magnetic state, whose order, uneven filling of the orbitals or slight distortion can give a site a gradient or an asymmetry that the structure's symmetry forbids. Where it makes a site's atoms differ, the largest is given. An NQR line leaves out the hyperfine field of that order, which would split it.", "The remaining notes are on the crystal's structure and ground state.", "r²SCAN puts the magnetic metals Cr, Fe and Co too low in energy beside many of their compounds, so one that has been made can seem unstable, most of all where that element is among its competing phases.", "r²SCAN can give a metal moments that are too large, or that the real one lacks, and can choose the wrong order."], "caution": "Some of these results are doubtful; see the notes after them.", "structure": {"cell": {"a": 2.999, "c": 8.977}, "sites": [["Fe", "1a", 0, 0, 0], ["Rh", "1d", 0.5, 0.5, 0.5], ["Rh", "2h", 0.5, 0.5, 0.1681], ["Ga", "2g", 0, 0, 0.3312]], "relaxed_in": "r²SCAN", "starting_structure": "a calculated one from the Alexandria database"}, "values": {"sites": {"Fe": {"Vzz_1e21_V_per_m2": 0.84, "asymmetry": 0.0}, "Rh1": {"Vzz_1e21_V_per_m2": -1.23, "asymmetry": 0.0}, "Rh2": {"Vzz_1e21_V_per_m2": -1.98, "asymmetry": 0.0}, "Ga": {"Vzz_1e21_V_per_m2": -0.96, "asymmetry": 0.0, "Vzz_axis": "along c", "isotope": "69Ga", "quadrupole_coupling_size_MHz": 3.97, "highest_NQR_line_MHz": 1.98}}}, "ground_state": {"method": "r²SCAN", "program": "dft", "energy_above_hull_meV_per_atom": 27, "magnetic_order": "ferromagnetic"}, "notes_on_the_results": {"notes": ["By Löwdin's projections, Ga's p orbital along the axis of Vzz holds 0.80 electrons, and the two across it 0.73 each on average. These counts move charge from anions to cations, so they compare only between sites with like neighbours, and to about 0.03 electron. In our tests an imbalance of under 0.2 electron followed the gradient poorly.", "At Fe, Rh1 and Rh2, a coarser mesh of k-points may change the gradient by up to a quarter, or by 0.04 × 10²¹ V/m² where it is small.", "The remaining notes are on the crystal's structure and ground state.", "Another structure of this formula, one built by analogy with a form of TmRh₃Ga₂, in space group P-3m1, lies 26 meV per atom below the crystal."]}, "run_times": {"this_property": ["r²SCAN single point with electric field gradients, 2 runs (6 atoms, spin-polarised): 24 s (2,250 k-points) and 40 s (4,704 k-points) on 16 vCPUs (AMD EPYC).", "r²SCAN single point (6 atoms, 1,152 k-points, spin-polarised): 65 s on 4 vCPUs (Intel Xeon).", "Together these used 21 vCPU-minutes."]}}